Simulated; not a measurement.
{"formula": "K2CdCl3F", "space_group": "Immm", "property": "refractive index and optical absorption", "method": {"name": "r²SCAN+rVV10 by independent particles, moved to HSE06's gap, without excitons, local fields, phonons or spin–orbit coupling", "program": "dft", "known_error": "In our tests on 54 crystals with direct gaps over 1.2 eV, it missed the refractive index measured below the gap by 3% on average, while Abbe numbers were about a quarter too high, and absorption near the edge was often only half the measured."}, "notes": ["The onsets rest on HSE06's gap, which is too narrow in such halides, and leave out excitons, which lower a real edge and so take back part of that error. In our tests on five, that gap lay from 1.5 eV under the measured edge of absorption to 0.3 above it.", "The remaining notes are on the crystal's structure and ground state.", "The gap of a halide in r²SCAN+rVV10 is typically 25 to 35% too narrow, by our tests."], "structure": {"cell": {"a": 4.356, "b": 5.111, "c": 15.972}, "sites": [["K", "4i", 0, 0, 0.3569], ["Cd", "2a", 0, 0, 0], ["Cl", "2d", 0.5, 0, 0.5], ["Cl", "4i", 0, 0, 0.1647], ["F", "2b", 0, 0.5, 0.5]], "relaxed_in": "r²SCAN+rVV10", "starting_structure": "a calculated one from the Alexandria database"}, "values": {"refractive_index_at_long_wavelengths": 1.62, "electronic_permittivity": 2.63, "refractive_index_at_589_nm": 1.64, "refractive_index_at_589_nm_by_polarisation": {"along a": 1.6, "along b": 1.66, "along c": 1.66}, "birefringence_at_long_wavelengths": 0.056, "birefringence_at_589_nm": 0.061, "abbe_number": 45, "onset_of_direct_absorption_at_1_per_μm_eV": 5.6, "onset_above_band_gap_eV": 0.53, "onset_of_direct_absorption_at_10_per_μm_eV": 6.31, "direct_absorption_at_589_nm_per_μm": 0, "efficiency_of_an_ideal_solar_cell_0.5_μm_thick_by_direct_absorption_percent": 0.0}, "ground_state": {"method": "r²SCAN+rVV10", "program": "dft", "energy_above_hull_meV_per_atom": 35, "magnetic_order": "none"}, "notes_on_the_results": {"notes": ["Every transition is moved up by 0.85 eV, which makes the least direct gap 5.40 eV, as in HSE06. The band gap in HSE06 is 5.07 eV, and without phonons nothing is absorbed between the two.", "The transition across r²SCAN+rVV10's least direct gap, at Γ, is weak: its Kane energy 2|p|²/m is 0.52 eV, as a mean over polarisations (1.6 along a, 0.00 along b and 0.00 along c). The first transition at that point whose mean Kane energy is 1 eV or more lies 0.17 eV higher.", "Some polarisation reaches 1 per μm at 5.45 eV, and at 5.74 eV all of them do, a spread of 0.29 eV. By axis, it is first reached at 5.45 eV along a, 5.59 eV along b and 5.74 eV along c.", "Up to 12 eV, the mean ε₂, smoothed by 0.1 eV, has peaks of 3.0 at 9.5 eV, 3.2 at 10.4 eV and 3.4 at 11.4 eV."]}, "run_times": {"this_property": ["HSE06 single point with band energies (7 atoms, 40 k-points, bands at 4 k-points): 15 s on 16 vCPUs (Intel Xeon).", "r²SCAN+rVV10 single point with independent-particle optics (7 atoms, 100 k-points, 50-point k-mesh for the optics, 66 bands, k·p interpolation between the k-points): 55 s on 4 vCPUs (Intel Xeon).", "r²SCAN+rVV10 single point with independent-particle optics (7 atoms, 100 k-points, 1 k-point for the optics, 19 empty bands): 32 s on 4 vCPUs (Intel Xeon).", "Together these used 9.8 vCPU-minutes."]}}